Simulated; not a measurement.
{"formula": "Ca4Ta2O9", "space_group": "P-3c1", "property": "electronic permittivity and Born charges", "method": {"name": "HSE06 perturbation theory, with the ions held, on the structure from r²SCAN", "program": "dft", "known_error": "In our tests of HSE06 on 19 crystals without moments, the electronic permittivity was typically 2% from the measured one, and at worst 35% too low."}, "notes": ["The indices and the reflectance, at normal incidence, hold well below the gap and above the vibrations, and the polarisability is by Clausius and Mossotti's relation. A single permittivity is a mean over directions, and the single index and the reflectance follow from the mean electronic permittivity. The principal indices are listed lowest first, and the birefringence is their spread.", "Tensors have x along a and y in the plane of a and b, and a Born tensor is that of the atom at its site's listed position, with a row for each direction of the field. An element's sites are numbered in the structure's order.", "The structure's stability wasn't tested in HSE06.", "The values leave out spin–orbit coupling.", "The remaining notes are on the crystal's structure and ground state.", "In a wide-gap oxide of Ti, V, Nb, Ta, Mo or W, the gap in r²SCAN is typically 0 to 15% below the measured edge of absorption, by our tests."], "caution": "The crystal's structure or ground state is in some doubt; see the notes after the results.", "structure": {"cell": {"a": 5.624, "c": 14.736}, "sites": [["Ca", "4d", "1/3", "2/3", 0.0245], ["Ca", "4d", "1/3", "2/3", 0.3051], ["Ta", "4c", 0, 0, 0.1464], ["O", "6f", 0.2617, 0, 0.25], ["O", "12g", 0.0403, 0.3233, 0.911]], "relaxed_in": "r²SCAN", "starting_structure": "a calculated one from the Materials Project"}, "values": {"electronic_permittivity": 3.45, "refractive_index": 1.86, "principal_refractive_indices": [1.839, 1.868, 1.868], "birefringence": 0.029, "reflectance_below_the_gap": 0.09, "electronic_polarisability_Å3_per_formula_unit": 21.7, "electronic_permittivity_tensor": [[3.49, 0, 0], [0, 3.49, 0], [0, 0, 3.38]], "born_charges_e": [{"site": "Ca1", "mean": 2.7, "tensor": [[2.67, 0.05, 0], [-0.05, 2.67, 0], [0, 0, 2.75]]}, {"site": "Ca2", "mean": 2.36, "tensor": [[2.67, -0.02, 0], [0.02, 2.67, 0], [0, 0, 1.76]]}, {"site": "Ta", "mean": 5.17, "tensor": [[5.09, 0.08, 0], [-0.08, 5.09, 0], [0, 0, 5.33]]}, {"site": "O1", "mean": -2.28, "tensor": [[-2.78, 0, 0], [0, -1.58, 0.26], [0, 0.21, -2.48]]}, {"site": "O2", "mean": -2.27, "tensor": [[-1.76, 0.55, 0.43], [0.57, -3.01, -0.7], [0.54, -0.85, -2.04]]}]}, "ground_state": {"method": "r²SCAN", "program": "dft", "energy_above_hull_meV_per_atom": 16, "magnetic_order": "none"}, "notes_on_the_results": {"notes": ["The remaining notes are on the crystal's structure and ground state.", "The crystal lies 16 meV per atom above another structure of this formula, one from the Materials Project in space group P2_1/c."]}, "run_times": {"this_property": ["HSE06 single point (30 atoms, 9 k-points): 11 s on 16 vCPUs (Intel Xeon).", "HSE06 DFPT permittivity and Born charges with their ground state (30 atoms, 9 k-points, further k-points of its own for the field's response): 55 s on 16 vCPUs (AMD EPYC).", "Together these used 18 vCPU-minutes."]}}